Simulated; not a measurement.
{"formula": "GeSi3", "space_group": "P-4m2", "property": "a dopant's or impurity's charge states, levels and formation energy", "of": {"defect": "Pt on Ge's site"}, "series": ["Guests on Ge's site in GeSi3 (P-4m2)", "Pt on Ge's site in different crystals"], "results": {"r²SCAN": {"method": {"name": "r²SCAN supercell at one k-point, searched from several starting structures in PBEsol, corrected for its size, and set against HSE06's band edges, with the energies of the states that are stable or nearly so from a larger supercell of 96 atoms at four k-points", "program": "VASP 6.6.1 for the supercells and the alignment of the band edges, and our DFT code for the host's permittivities, gap in HSE06 and competing phases, with our own scripts for the search, the relaxations and the size correction", "known_error": "As it's run here, against 33 measured levels of 4d and 5d metals on a site (21 in Si or Ge), this method was 0.18 eV off on average, or 14% of the gap (35% at worst), and mostly too high, where guessing mid-gap is 26% off. Any that it didn't find in the gap (5) count as at its edge. That passed our mark. For impurities of all sorts it missed our pass mark in Ge, since it lacked over a fifth of the levels and it often mistook the change from one guest to another: 29 levels were 24% of the gap off on average, and mostly too high. The tests of the method as it's run here weren't blind: the calculation, and our rules for which values count, were refined after results on those cases had been seen, though nothing was fitted to them. Formation energies were checked only for 8 interstitial 3d metals in Si, and were 0.43 eV (16%) from measured ones on average, and mostly too low.", "formation_energies": "They are VASP's, all raised by 0.02 eV, which is our DFT code's difference from it on single points at a charge of 0, each with its own elements. That is because VASP's PAW files here are lighter."}, "values": {"host_band_gap_in_HSE06_eV": 0.92, "stable_charges": [1, 0, -1], "transition_levels": [{"charges": "+1/0", "above_valence_band_eV": 0.25, "below_conduction_band_eV": 0.67}, {"charges": "0/-1", "above_valence_band_eV": 0.88, "below_conduction_band_eV": 0.05}], "formation_energy_with_fermi_level_at_valence_band_top_eV": {"+2": 1.33, "+1": 1.3, "0": 1.55, "-1": 2.43, "-2": 3.71}, "formation_energy_with_fermi_level_in_mid_gap_eV": 1.55, "growth_for_these_energies": {"favours_the_defect": "most", "chemical_potentials_from_elements_at_0_K_eV": {"Pt": -1.38, "Ge": 0.0}, "in_equilibrium_with": ["the phases into which the crystal would decompose, in its place", "elemental Ge", "elemental Si", "solid PtSi from the Materials Project"]}, "unpaired_electrons": {"+1": 1, "0": 0, "-1": 1}, "capture_of_a_carrier": {"check_of_the_relaxation_energy": {"method": "r²SCAN in VASP, on its own structures, corrected for each cell's size", "in_the_first_supercell_at_one_k_point_eV": 0.14, "in_96_atoms_with_four_k_points_eV": 0.12}, "charge_before": 1, "captures": "electron", "zero_phonon_line_eV": 0.67, "relaxation_energy_eV": 0.14, "mean_phonon_energy_meV": 32, "huang_rhys_factor": 4.3, "classical_barrier_to_nonradiative_capture_eV": 0.52, "emission_peak_if_radiative_eV": 0.53, "emission_width_at_300_K_eV": 0.21}}, "bader_charges": {"method": "Bader's partition of r²SCAN's density in our DFT code, on VASP's structures and spins, in units of e. They are usually much smaller than formal charges.", "doubt": "For this defect, or for many in silicon, our DFT code warned of the partition, or left some electrons in basins without a nucleus. So all these charges may be far off.", "by_the_cell's_charge": {"+1": {"guest": -1.72, "atom_that_it_replaces": -0.38, "nearest_neighbours": [{"element": "Si", "count": 4, "mean_charge": 0.48, "in_the_perfect_crystal": 0.17}]}, "0": {"guest": -1.83, "atom_that_it_replaces": -0.38, "nearest_neighbours": [{"element": "Si", "count": 4, "mean_charge": 0.52, "in_the_perfect_crystal": 0.17}]}, "−1": {"guest": -1.93, "atom_that_it_replaces": -0.38, "nearest_neighbours": [{"element": "Si", "count": 4, "mean_charge": 0.6, "in_the_perfect_crystal": 0.17}]}}}, "second_code": {"method": "Our DFT code repeated the stable states in r²SCAN as single points on VASP's structures and spins, with its own PAW files and its own energies of the elements. It then searched each for a lower electronic state, with the spin free and the atoms held. The structures, the band edges, any change in a larger supercell and any hydrogen-like estimate are taken from the first calculation, so those aren't checked.", "levels_above_valence_band": {"(+1/0)": {"VASP_eV": 0.25, "dft_eV": 0.26, "difference_as_percent_of_the_gap": 0.6}, "(0/−1)": {"VASP_eV": 0.88, "dft_eV": 0.87, "difference_as_percent_of_the_gap": -0.8}}, "formation_energy_from_the_elements_in_mid_gap": {"VASP_eV": 0.15, "dft_eV": 0.17, "difference_as_percent": 14.2}, "search_by_charge": {"+1": "It found no state more than 0.05 eV lower.", "0": "It found no state more than 0.05 eV lower.", "−1": "It found no state more than 0.05 eV lower."}}, "g0w0": {"method": "Our DFT code ran G₀W₀ from r²SCAN, without spin–orbit coupling, on the host's own cell, with a k-mesh of 4×4×3, and on the defect's closed shells, with the supercell's 48 sites and one k-point. A closed shell's quasiparticle gives the level with the atoms held, and our own code corrects that for the cell's size, taking its charge as a point. VASP's energy of the relaxation that follows is added where an electron leaves, and subtracted where one arrives. A level that takes several electrons at once is the mean of its steps. These levels weren't converged in the cell's size or checked against measurements, and a d or f level can depend strongly on the functional from which G₀W₀ starts.", "host's_gap_eV": 1.05, "levels": {"(+1/0)": {"r²SCAN's_level_as_percent_of_HSE06's_gap": 27, "G₀W₀'s_level_above_its_valence_band_eV": 0.27, "as_percent_of_its_gap": 25, "steps": [{"from_charge": 0, "to_charge": 1, "G₀W₀'s_level_with_the_atoms_held_eV": 0.08, "r²SCAN's_relaxation_energy_eV": 0.11, "change_in_a_larger_supercell_eV": 0.08}]}, "(0/−1)": {"r²SCAN's_level_as_percent_of_HSE06's_gap": 95, "G₀W₀'s_level_above_its_valence_band_eV": 0.9, "as_percent_of_its_gap": 85, "steps": [{"from_charge": 0, "to_charge": -1, "G₀W₀'s_level_with_the_atoms_held_eV": 1.02, "r²SCAN's_relaxation_energy_eV": 0.13, "change_in_a_larger_supercell_eV": 0.01}]}}}}, "HSE06": {"method": {"name": "HSE06 supercell at one k-point, with the atoms relaxed from where r²SCAN left them after a search in PBEsol, and corrected for its size, with r²SCAN's changes of energy in a larger supercell of 96 atoms at four k-points", "program": "Our DFT code, after the semilocal runs in VASP 6.6.1, with our own scripts for the search, the relaxations and the size correction", "known_error": "As it's run here, against 33 measured levels of 4d and 5d metals on a site (21 in Si or Ge), this method was 0.12 eV off on average, or 10% of the gap (32% at worst), and mostly too high, where guessing mid-gap is 26% off. Any that it didn't find in the gap (6) count as at its edge. That passed our mark. For impurities of all sorts it missed our pass mark in Ge, since it lacked over a fifth of the levels and it often mistook the change from one guest to another: 30 levels were 24% of the gap off on average, and mostly too high. The tests of the method as it's run here weren't blind: the calculation, and our rules for which values count, were refined after results on those cases had been seen, though nothing was fitted to them."}, "values": {"host_band_gap_eV": 0.91, "stable_charges": [1, 0, -1], "transition_levels": [{"charges": "+1/0", "above_valence_band_eV": 0.14, "below_conduction_band_eV": 0.78}, {"charges": "0/-1", "above_valence_band_eV": 0.84, "below_conduction_band_eV": 0.07}]}}, "DD-RSH-CAM": {"method": {"name": "DD-RSH-CAM supercell at one k-point, with the atoms relaxed from where r²SCAN left them after a search in PBEsol, and corrected for its size, with r²SCAN's changes of energy in a larger supercell of 96 atoms at four k-points", "program": "Our DFT code, after the semilocal runs in VASP 6.6.1, with our own scripts for the search, the relaxations and the size correction", "known_error": "As it's run here, against 31 measured levels of 4d and 5d metals on a site (21 in Si or Ge), this method was 0.17 eV off on average, or 13% of the gap (32% at worst), and mostly too high, where guessing mid-gap is 25% off. Any that it didn't find in the gap (6) count as at its edge. That passed our mark. It gave no value for 2 more. For impurities of all sorts it missed our pass mark in Ge, since it lacked over a fifth of the levels and it often mistook the change from one guest to another: 30 levels were 23% of the gap off on average, and mostly too high. The tests of the method as it's run here weren't blind: the calculation, and our rules for which values count, were refined after results on those cases had been seen, though nothing was fitted to them."}, "values": {"host_band_gap_eV": 0.86, "stable_charges": [1, 0, -1], "transition_levels": [{"charges": "+1/0", "above_valence_band_eV": 0.15, "below_conduction_band_eV": 0.72}, {"charges": "0/-1", "above_valence_band_eV": 0.85, "below_conduction_band_eV": 0.01}]}}}, "agreement": "The functionals r²SCAN, HSE06 and DD-RSH-CAM agree that this defect can turn positive (a donor level) or negative (an acceptor level), and that it is stable at a charge of +1, 0 and −1. A level counts here however deep it is, and needn't dope the crystal. Of the levels that can be compared, (+1/0) differs most: r²SCAN, HSE06 and DD-RSH-CAM put it 27%, 15% and 17% of the way up their gaps, and differ by 12% of the gap. These results aren't independent: the hybrids start from r²SCAN's structures and spins, or from each other's, and try no other charge, and r²SCAN takes HSE06's band edges.", "formation_energy_from_the_elements_in_mid_gap": {"about": "The guest comes from its element at 0 K, and any atom that it replaces returns to its own, so no compound limits their chemical potentials. The Fermi level is in the middle of HSE06's gap, and each method has its own lowest charge there. The elements have r²SCAN's structures and magnetic orders in each method, but for weak moments and moves worth under 0.05 eV, and any change that r²SCAN found in a larger supercell is added in each. Unless it's noted otherwise, the r²SCAN and rev-vdW-DF2 values are VASP's, shifted by our DFT code's difference from it on single points in r²SCAN. The HSE06 value comes from the same code and supercells as its levels, with no dispersion forces. The rev-vdW-DF2 value comes from single points in VASP on r²SCAN's structures and spins, at each charge within 0.5 eV of the lowest in r²SCAN. HSE06's and rev-vdW-DF2's formation energies haven't been checked against measurements. HSE06's value rests on elemental Pt, and a hybrid is poorly suited to a metal with partly filled d bands.", "r²SCAN": {"program": "VASP, shifted towards our DFT code", "charge": 0, "energy_eV": 0.17}, "HSE06": {"program": "our DFT code", "charge": 0, "energy_eV": 0.21, "by_charge_with_fermi_level_at_valence_band_top_eV": {"+1": 0.07, "0": 0.21, "−1": 1.05}}, "rev-vdW-DF2": {"program": "VASP, shifted towards our DFT code", "charge": 0, "energy_eV": 0.09}, "agreement": {"on_the_sign": "too near zero to tell", "spread_eV": 0.12, "spread_as_percent_of_the_mean_size": 77}}, "explaining_quantities": {"about": "These are for the first supercell, and the charges that came out stable, except those whose energy is only an estimate. Each functional relaxes from the last one's structure, and stops once it's predicted to gain under 8 meV more (16 in r²SCAN, after its first step), so distances may be a few hundredths of an Å off its own minimum, or still the last one's. One k-point can split bonds that should be equal, by as much as 6% for a soft centre in a narrow gap, and so a splitting of that size doesn't show a real distortion. A guest's move off its site may be false too. Orbitals are Kohn–Sham ones at the supercell's one k-point, which misses the band edges, and count from that functional's own valence-band top with no correction for the cell's charge, so they aren't transition levels. The nearest atoms needn't all be bonded.", "host_band_edges_on_r²SCAN's_structure_with_the_mean_potentials_aligned": {"r²SCAN": {"valence_band_top_eV": 0.0, "conduction_band_bottom_eV": 0.57}, "HSE06": {"valence_band_top_eV": -0.23, "conduction_band_bottom_eV": 0.69}}, "host_static_permittivity_in_r²SCAN_principal_values": [12.4, 12.4, 12.4], "r²SCAN": {"moments_and_shares": "within VASP's atomic spheres", "nearest_atoms_of_the_replaced_atom_Å": {"Si": [2.39, 2.39, 2.4, 2.4]}, "by_charge": {"+1": {"nearest_atoms_Å": {"Si": [2.35, 2.35, 2.37, 2.37]}, "guest_off_its_site_Å": 0.04, "largest_move_of_a_host_atom_Å": 0.13, "the_cell's_moment_μB": 1, "moment_on_the_guest_μB": 0.17, "highest_filled_orbital": {"eV": -0.08, "percent_on_the_guest": 30}, "lowest_empty_orbital": {"eV": 0.2, "percent_on_the_guest": 34}}, "0": {"nearest_atoms_Å": {"Si": [2.34, 2.34, 2.35, 2.35]}, "guest_off_its_site_Å": 0.03, "largest_move_of_a_host_atom_Å": 0.2, "the_cell's_moment_μB": 0, "highest_filled_orbital": {"eV": -0.02, "percent_on_the_guest": 31}, "lowest_empty_orbital": {"eV": 0.63, "percent_on_the_guest": 36}}, "-1": {"nearest_atoms_Å": {"Si": [2.32, 2.32, 2.33, 2.34]}, "guest_off_its_site_Å": 0.03, "largest_move_of_a_host_atom_Å": 0.2, "the_cell's_moment_μB": 1, "moment_on_the_guest_μB": 0.17, "highest_filled_orbital": {"eV": 0.41, "percent_on_the_guest": 34}, "lowest_empty_orbital": {"eV": 0.81, "percent_on_the_guest": 35}}}}, "HSE06": {"moments_and_shares": "Hirshfeld's and Voronoi's, in our DFT code", "nearest_atoms_of_the_replaced_atom_Å": {"Si": [2.39, 2.39, 2.4, 2.4]}, "by_charge": {"+1": {"nearest_atoms_Å": {"Si": [2.35, 2.35, 2.37, 2.37]}, "guest_off_its_site_Å": 0.04, "largest_move_of_a_host_atom_Å": 0.13, "the_cell's_moment_μB": 1, "moment_on_the_guest_μB": 0.22, "highest_filled_orbital": {"eV": -0.12, "percent_on_the_guest": 15}, "lowest_empty_orbital": {"eV": 0.47, "percent_on_the_guest": 19}}, "0": {"nearest_atoms_Å": {"Si": [2.34, 2.34, 2.35, 2.35]}, "guest_off_its_site_Å": 0.03, "largest_move_of_a_host_atom_Å": 0.22, "the_cell's_moment_μB": 0, "highest_filled_orbital": {"eV": -0.11, "percent_on_the_guest": 15}, "lowest_empty_orbital": {"eV": 1.01, "percent_on_the_guest": 20}}, "-1": {"nearest_atoms_Å": {"Si": [2.32, 2.32, 2.33, 2.34]}, "guest_off_its_site_Å": 0.04, "largest_move_of_a_host_atom_Å": 0.22, "the_cell's_moment_μB": 1, "moment_on_the_guest_μB": 0.24, "highest_filled_orbital": {"eV": 0.42, "percent_on_the_guest": 20}, "lowest_empty_orbital": {"eV": 1.14, "percent_on_the_guest": 20}}}}, "DD-RSH-CAM": {"moments_and_shares": "Hirshfeld's and Voronoi's, in our DFT code", "nearest_atoms_of_the_replaced_atom_Å": {"Si": [2.39, 2.39, 2.4, 2.4]}, "by_charge": {"+1": {"nearest_atoms_Å": {"Si": [2.34, 2.35, 2.37, 2.37]}, "guest_off_its_site_Å": 0.04, "largest_move_of_a_host_atom_Å": 0.14, "the_cell's_moment_μB": 1, "moment_on_the_guest_μB": 0.21, "highest_filled_orbital": {"eV": -0.1, "percent_on_the_guest": 15}, "lowest_empty_orbital": {"eV": 0.48, "percent_on_the_guest": 17}}, "0": {"nearest_atoms_Å": {"Si": [2.33, 2.33, 2.35, 2.35]}, "guest_off_its_site_Å": 0.03, "largest_move_of_a_host_atom_Å": 0.22, "the_cell's_moment_μB": 0, "highest_filled_orbital": {"eV": -0.11, "percent_on_the_guest": 14}, "lowest_empty_orbital": {"eV": 1.0, "percent_on_the_guest": 19}}, "-1": {"nearest_atoms_Å": {"Si": [2.32, 2.32, 2.33, 2.34]}, "guest_off_its_site_Å": 0.03, "largest_move_of_a_host_atom_Å": 0.22, "the_cell's_moment_μB": 1, "moment_on_the_guest_μB": 0.23, "highest_filled_orbital": {"eV": 0.43, "percent_on_the_guest": 19}, "lowest_empty_orbital": {"eV": 1.12, "percent_on_the_guest": 18}}}}}, "structure": {"host": {"relaxed_in": "r²SCAN", "relaxed_by": "our DFT code", "cell": {"a": 3.886, "c": 5.493}, "sites": [["Ge", "1a", 0, 0, 0], ["Si", "1c", 0.5, 0.5, 0.5], ["Si", "2g", 0, 0.5, 0.2549]], "starting_structure": "an ordered model of a disordered alloy, made by putting other elements into a structure from the Materials Project or the Crystallography Open Database and relaxing it with the learned potential PET-OMat"}, "defect_in_r²SCAN": {"supercell_vectors_Å": [[-3.886, -7.771, -5.493], [3.886, -7.771, 5.493], [-7.771, 3.886, 5.493]], "the_16_nearest_atoms_from_the_guest_by_charge_Å": {"+1": [["Si", -1.83, 0.0, -1.47], ["Si", 1.81, 0.0, -1.5], ["Si", -0.03, 1.9, 1.42], ["Si", -0.03, -1.91, 1.41], ["Ge", 3.78, 0.0, -0.03], ["Ge", -3.81, -0.01, -0.04], ["Ge", 0.01, 3.84, -0.05], ["Ge", -0.03, -3.84, -0.06], ["Si", 1.93, 1.94, 2.72], ["Si", 1.93, -1.94, 2.73], ["Si", -1.98, 1.94, 2.73], ["Si", -1.97, -1.94, 2.73], ["Si", -1.93, 1.96, -2.81], ["Si", 1.91, 1.95, -2.83], ["Si", -1.93, -1.97, -2.81], ["Si", 1.91, -1.96, -2.83]], "0": [["Si", -1.77, -0.03, -1.52], ["Si", 1.76, -0.02, -1.53], ["Si", 0.0, 1.82, 1.5], ["Si", -0.01, -1.83, 1.48], ["Ge", 3.73, -0.01, -0.03], ["Ge", 0.02, 3.75, -0.02], ["Ge", -3.75, -0.03, -0.05], ["Ge", -0.02, -3.78, -0.01], ["Si", -1.96, 1.94, 2.78], ["Si", -1.96, -1.96, 2.77], ["Si", 1.94, -1.96, 2.78], ["Si", 1.95, 1.95, 2.78], ["Si", -1.93, 1.94, -2.82], ["Si", 1.93, 1.93, -2.85], ["Si", -1.93, -1.99, -2.82], ["Si", 1.93, -1.98, -2.85]], "-1": [["Si", 0.03, 1.76, 1.52], ["Si", 0.05, -1.78, 1.49], ["Si", -1.83, -0.01, -1.44], ["Si", 1.87, -0.03, -1.41], ["Ge", 0.03, 3.73, 0.04], ["Ge", 0.02, -3.76, 0.04], ["Ge", -3.79, -0.02, -0.02], ["Ge", 3.84, 0.0, 0.0], ["Si", -1.94, 1.93, -2.76], ["Si", 1.96, 1.91, -2.76], ["Si", -1.92, -1.96, -2.76], ["Si", -1.91, -1.94, 2.8], ["Si", -1.92, 1.94, 2.81], ["Si", 1.98, -1.95, -2.77], ["Si", 1.97, 1.95, 2.82], ["Si", 1.97, -1.96, 2.82]]}}}, "notes": {"on all the methods": ["Charges from +2 to −2 were calculated, in a supercell of 48 atoms whose images lie 10.3 Å apart. There, at one mean-value k-point, away from Γ, VASP relaxed 46 defect structures with PBEsol, and then, with r²SCAN, the best at each charge that the defect held. A relaxation stops, often at its first step in the second functional, once it is predicted to gain under 4 meV more in the first or 8 meV in the second (16 after its first step), and that gain is counted. One that runs out of steps may have up to 50 meV left. The size correction (after Kumagai and Oba) uses a static permittivity of 12.4. Of the structures in PBEsol, 28 began from random distortions, at charges of +2, +1, 0, −1 and −2. Where PBEsol left other forms near the best there, the lowest few were relaxed in r²SCAN too. That stage found no clearly lower state that is counted.", "An electron that might trap itself beside it wasn't sought.", "Only the nearest neighbours are listed, so longer bonds may be left out.", "Every value leaves out spin–orbit coupling, which in r²SCAN narrows the host's gap by 0.04 eV (7%). It is strong in the 5d shell of Pt, so any level or spin that involves that shell is less sure.", "The host was relaxed with its symmetry kept. On a coarser k-mesh that both codes took, VASP's gap with the supercell's PAW files differs from our DFT code's in HSE06 by +0.010 eV (+1.1%), and in DD-RSH-CAM by +0.031 eV (+3.5%).", "DD-RSH-CAM's share of exact exchange comes from the electronic permittivity in r²SCAN, and wasn't made self-consistent. Fitted to the screening in the random-phase approximation on r²SCAN's bands, its inverse range is 1.23 Å⁻¹.", "The search can still miss a lower structure. In 91 settled defects of a random sample, twelve further random starting structures at each charge that they held lowered the least energy at some Fermi level by over 0.1 eV in 11, in r²SCAN's first supercell. The median of those falls was 0.4 eV (17% of the gap), and the largest 1.9 eV. Counting unstable charges too, 27 of 424 states fell by over 0.1 eV. This record's values include no such further random structures.", "To scale any error here, 0.1 eV is 11% of this crystal's gap in HSE06. The tests and other runs of ours that the methods' notes cite mostly used earlier builds of the programs."], "on r²SCAN": ["Aligned by the mean electrostatic potential, HSE06's valence-band top lies 0.23 eV below r²SCAN's, and its conduction-band bottom 0.12 eV above r²SCAN's, whose gap is 0.57 eV with the supercell's settings. Unless it is said below, a deep level stays put while those edges move, so its depth changes by that edge's shift.", "With r²SCAN, VASP also relaxed the states that are stable or nearly so in a larger supercell, of 96 atoms whose images lie 13.5 Å apart, and corrected them likewise. That changed their energies by +0.18 eV at +2, +0.25 eV at +1, +0.33 eV at 0 and +0.34 eV at −1. In that cell they and the perfect crystal were last relaxed with four k-points in place of one, which by itself changed their energies by up to 0.18 eV. The results include those changes, while the structures and the relaxation that follows a capture are the first cell's. Any other charge takes the change of the nearest one that was repeated. Counting from the valence-band top, the first cell alone gave (+1/0) at 0.18 eV; (0/−1) at 0.87 eV. A still larger cell might move the formation energy by up to as much again, either way.", "At a charge of 0, it has 4 Si at 2.35 Å, where Ge had 4 Si at 2.39 Å. At a charge of −1, with one unpaired electron and 34% of the atoms' spin on one Pt, it has 4 Si at 2.33 Å, where Ge had 4 Si at 2.39 Å. At a charge of +1, with one unpaired electron and 34% of the atoms' spin on one Pt, it has 4 Si at 2.35 to 2.37 Å, where Ge had 4 Si at 2.39 Å.", "These energies put the crystal 8 meV per atom above its competing phases of other formulas, which is within the functional's error, so it is taken as level with them, which narrows the chemical potentials' range or fixes them.", "At a charge of +1 the defect can capture an electron from the conduction-band bottom, which frees 0.67 eV. The atoms then move, by 1.8 amu^½ Å in mass-weighted distance, and give 0.14 eV to phonons, so the emission peaks at 0.53 eV. By the forces that set off that motion, the phonons' mean energy is 32 meV, and so the Huang–Rhys factor is 4.3. That makes the band 0.16 eV wide at half its height in the cold, and 0.21 eV at 300 K. The two states' parabolas cross 0.52 eV up, which is the classical barrier to capture without light. Any error in HSE06's gap passes into these energies. Stiff modes rule the phonons' mean energy, so the Huang–Rhys factor is a lower bound. This isn't the light of a transition within Pt's own d or f shells, which wasn't calculated. In our tests of an earlier version of this method in GaN, emission peaks were 0.15 to 0.9 eV too low, or 4 to 26% of its gap.", "Where Pt has a partly filled d or f shell, its levels are less sure, since r²SCAN misplaces such a shell.", "At a charge of −2, where it isn't stable, the last carriers may be the band's own, which only so small a cell holds near the defect. The level (0/−1) lies inside r²SCAN's own conduction band, and would leave the gap if it moved with that edge to HSE06's. The level (0/−1) lies so near the conduction-band bottom that the charge −1 may not be stable.", "The chemical potentials rest on energies at 0 K in r²SCAN, by our DFT code, of the elements, the host and any competing phases, each relaxed within its symmetry and searched for lower magnetic states in small cells. Those phases were picked from lists of known and predicted crystals by earlier calculations and learned potentials' estimates, so one may have been missed. Unmeasured cells that seem to be only the host with a little of the guest weren't counted."], "on HSE06": ["Our DFT code then relaxed the perfect cell and seven of the defect's structures in HSE06, on the same lattice. The perfect cell's atoms hardly moved. The valence-band top and the gap of 0.91 eV are HSE06's by our DFT code for the crystal's own cell, whose atoms were relaxed likewise, but on a k-mesh and with its symmetry kept. That narrowed the gap by 0.01 eV.", "At each structure's end our DFT code searched for a lower electronic state, with the net spin free. The atoms were held in that search, so it can miss a state that is lower only once they have moved. For the states that count it found none more than 0.03 eV lower.", "With r²SCAN, VASP also relaxed the states that are stable or nearly so in a larger supercell, of 96 atoms whose images lie 13.5 Å apart, and corrected them likewise. That changed their energies by +0.18 eV at +2, +0.25 eV at +1, +0.33 eV at 0 and +0.34 eV at −1. In that cell they and the perfect crystal were last relaxed with four k-points in place of one, which by itself changed their energies by up to 0.18 eV. HSE06 wasn't run in that cell, and its energies at those charges are given the same changes. Any other charge takes the change of the nearest one that was repeated.", "As the Fermi level rises through the gap, the defect's charge goes from +1 to 0, then −1. (+1/0) lies 0.14 eV above the valence-band top and 0.78 eV below the conduction-band bottom. (0/−1) lies 0.84 eV above the valence-band top and 0.07 eV below the conduction-band bottom.", "Counting from the valence-band top, the study from r²SCAN's energies, in HSE06's gap of 0.92 eV on r²SCAN's structure, has (+1/0) at 0.25 eV; (0/−1) at 0.88 eV.", "At a charge of 0, it has 4 Si at 2.35 Å, where Ge had 4 Si at 2.39 Å. At a charge of +1, with one unpaired electron, it has 4 Si at 2.35 to 2.37 Å, where Ge had 4 Si at 2.39 Å. At a charge of −1, with one unpaired electron and 48% of the atoms' spin on one Pt and two Si, it has 4 Si at 2.33 Å, where Ge had 4 Si at 2.39 Å.", "The defect's own relaxation in HSE06 gained 0.00 eV at +2, 0.00 eV at +1, 0.01 eV at 0, 0.01 eV at −1 and 0.01 eV at −2.", "Where Pt has a partly filled d or f shell, its levels are less sure, since its starting structures and spins come from semilocal functionals, and a hybrid too can misplace such a shell.", "The level (0/−1) lies so near the conduction-band bottom that the charge −1 may not be stable."], "on DD-RSH-CAM": ["Our DFT code then relaxed the perfect cell and seven of the defect's structures in DD-RSH-CAM, on the same lattice. The perfect cell's atoms hardly moved. The valence-band top and the gap of 0.86 eV are DD-RSH-CAM's by our DFT code for the crystal's own cell, whose atoms were relaxed likewise, but on a k-mesh and with its symmetry kept. That narrowed the gap by 0.03 eV. DD-RSH-CAM's share of exact exchange falls from 100% at short range to 8% at long range, which is the inverse of the crystal's electronic permittivity, and is half way between at 0.4 Å.", "At each structure's end our DFT code searched for a lower electronic state, with the net spin free. The atoms were held in that search, so it can miss a state that is lower only once they have moved. For the states that count it found none more than 0.03 eV lower.", "With r²SCAN, VASP also relaxed the states that are stable or nearly so in a larger supercell, of 96 atoms whose images lie 13.5 Å apart, and corrected them likewise. That changed their energies by +0.18 eV at +2, +0.25 eV at +1, +0.33 eV at 0 and +0.34 eV at −1. In that cell they and the perfect crystal were last relaxed with four k-points in place of one, which by itself changed their energies by up to 0.18 eV. DD-RSH-CAM wasn't run in that cell, and its energies at those charges are given the same changes. Any other charge takes the change of the nearest one that was repeated.", "As the Fermi level rises through the gap, the defect's charge goes from +1 to 0, then −1. (+1/0) lies 0.15 eV above the valence-band top and 0.72 eV below the conduction-band bottom. (0/−1) lies 0.85 eV above the valence-band top and 0.01 eV below the conduction-band bottom.", "Counting from the valence-band top, the study from r²SCAN's energies, in HSE06's gap of 0.9 eV, has (+1/0) at 0.25 eV; (0/−1) at 0.88 eV. That puts (+1/0) 0.67 eV and (0/−1) 0.05 eV below HSE06's conduction-band bottom.", "At a charge of 0, it has 4 Si at 2.34 Å, where Ge had 4 Si at 2.39 Å. At a charge of +1, with one unpaired electron, it has 4 Si at 2.34 to 2.37 Å, where Ge had 4 Si at 2.39 Å. At a charge of −1, with one unpaired electron and 47% of the atoms' spin on one Pt and two Si, it has 4 Si at 2.32 Å, where Ge had 4 Si at 2.39 Å.", "The defect's own relaxation in DD-RSH-CAM gained 0.01 eV at +2, 0.01 eV at +1, 0.01 eV at 0, 0.01 eV at −1 and 0.01 eV at −2.", "Where Pt has a partly filled d or f shell, its levels are less sure, since its starting structures and spins come from semilocal functionals, and a hybrid too can misplace such a shell.", "The level (0/−1) lies so near the conduction-band bottom that the charge −1 may not be stable."]}, "run_times": ["HSE06 single point, with a search for lower states, in our DFT code (48 atoms): 103 s on 8 vCPUs (Intel Xeon).", "HSE06 relaxation, with a search for lower states, in our DFT code, 8 runs (48 atoms): 92 to 676 s each on 8 vCPUs (AMD EPYC, Intel Xeon).", "HSE06 band edges of the host in our DFT code, 2 runs (4 atoms): 7 to 33 s each on 16 vCPUs (Intel Xeon).", "HSE06 relaxation of the host's own cell in our DFT code (4 atoms): 11 s on 8 vCPUs (Intel Xeon).", "DD-RSH-CAM single point, with a search for lower states, in our DFT code (48 atoms): 131 s on 8 vCPUs (Intel Xeon).", "DD-RSH-CAM relaxation, with a search for lower states, in our DFT code, 8 runs (48 atoms): 64 to 1,045 s each on 8 vCPUs (AMD EPYC, Intel Xeon).", "DD-RSH-CAM band edges of the host in our DFT code, 2 runs (4 atoms): 8 to 38 s each on 16 vCPUs (Intel Xeon).", "DD-RSH-CAM relaxation of the host's own cell in our DFT code (4 atoms): 11 s on 8 vCPUs (AMD EPYC).", "HSE06 single point of a reference in our DFT code, 2 runs (1 to 2 atoms): 9 to 20 s each on 8 vCPUs (AMD EPYC).", "r²SCAN single point, with a search for lower states, in our DFT code, 4 runs (48 atoms): 34 to 151 s each on 8 vCPUs (AMD EPYC, Intel Xeon).", "r²SCAN single point of a reference in our DFT code, 2 runs (1 to 2 atoms): 3 to 4 s each on 8 vCPUs (AMD EPYC).", "G₀W₀ of the host in our DFT code (4 atoms): 7 s on 16 vCPUs (AMD EPYC).", "G₀W₀ of a doped supercell in our DFT code (48 atoms): 50 s on 16 vCPUs (AMD EPYC)."]}